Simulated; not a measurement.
{"formula": "Ca2GaRuO6", "space_group": "P2_1/c", "property": "refractive index and optical absorption", "method": {"name": "r²SCAN by independent particles, moved to HSE06's gap, without excitons, local fields, phonons or spin–orbit coupling", "program": "dft", "known_error": "We have no test on magnets, and in our tests on 54 other crystals with direct gaps over 1.2 eV, it missed the refractive index measured below the gap by 3% on average."}, "notes": ["The onsets share the error of HSE06's gap. In our one test on a magnet of a 4d or 5d metal HSE06's gap was about 2 eV wider than the measured one, and in 44 magnetic insulators of 3d metals it missed by 0.7 eV on average.", "The remaining notes are on the crystal's structure and ground state.", "r²SCAN can choose the wrong magnetic order, or give one to a crystal that really has none."], "caution": "Some of these results are doubtful; see the notes after them.", "values": {"refractive_index_at_long_wavelengths": 2.35, "electronic_permittivity": 5.52, "refractive_index_at_589_nm": 2.54, "refractive_index_at_589_nm_by_polarisation": {"at 55° from a": 2.5, "at 27° from c": 2.53, "at 25° from b": 2.59}, "birefringence_at_long_wavelengths": 0.045, "birefringence_at_589_nm": 0.086, "abbe_number": null, "onset_of_direct_absorption_at_1_per_μm_eV": 2.72, "onset_above_band_gap_eV": 0.37, "onset_of_direct_absorption_at_10_per_μm_eV": 2.9, "direct_absorption_at_589_nm_per_μm": 0, "efficiency_of_an_ideal_solar_cell_0.5_μm_thick_by_direct_absorption_percent": 8.5}, "structure": {"cell": {"a": 5.35, "b": 5.465, "c": 9.299, "beta": 125.12}, "sites": [["Ca", "4e", 0.2605, 0.0502, 0.7491], ["Ga", "2a", 0, 0, 0], ["Ru", "2d", 0.5, 0, 0.5], ["O", "4e", 0.1662, 0.0219, 0.2511], ["O", "4e", 0.2498, 0.7047, 0.0436], ["O", "4e", 0.3425, 0.2083, 0.0447]], "relaxed_in": "r²SCAN", "starting_structure": "a calculated one from the Alexandria database"}, "ground_state": {"method": "r²SCAN", "program": "dft", "energy_above_hull_meV_per_atom": 0, "magnetic_order": "antiferromagnetic"}, "notes_on_the_results": {"notes": ["Every transition is moved up by 1.28 eV, which makes the least direct gap 2.37 eV, as in HSE06. That is also its band gap, to within 0.02 eV.", "The transition across r²SCAN's least direct gap is forbidden or nearly so: its Kane energy 2|p|²/m is under 0.01 eV. No transition at that point up to 3.0 eV higher has a mean Kane energy of 1 eV.", "Direct absorption that is under 1 per μm, but can still matter in a thick piece, begins at the least direct gap of 2.37 eV.", "Some polarisation reaches 1 per μm at 2.68 eV, and at 2.78 eV all of them do, a spread of 0.10 eV. The first polarisation lies at 37° from b and the last at 13° from c, 83° apart.", "Up to 9 eV, the mean ε₂, smoothed, has peaks of 4.7 at 3.1 eV, 7.9 at 4.1 eV, 5.4 at 6.1 eV and 4.9 at 7.0 eV.", "The mean index rises by 0.2470 from 656 to 486 nm, for an Abbe number of 6.2, which doesn't count, since the crystal absorbs at or near those wavelengths.", "Sunlight (AM1.5G) offers 8.2 mA/cm² above the band gap of 2.35 eV, of which a film 500 nm thick on a mirror, with no reflection at its front, absorbs 4.5. With only the radiative loss of a perfect absorber with that gap, a film's efficiency would be 8.5%. That is as uncertain as the absorption near the edge.", "The shift exceeds the gap that it corrects, so the strength of the absorption near the edge is uncertain. Where that absorption is strong, the index is uncertain too, even at long wavelengths. In a magnet one shift for all transitions is crude, and those within an ion's own shell, which colour many such crystals, are missing.", "The remaining notes are on the crystal's structure and ground state.", "Without a U, the gap in r²SCAN of a compound with moments on an open d shell can be several times too narrow.", "The ground state leaves out spin–orbit coupling, which is strong on Ru, and can change or remove the moments, and with them the order and any gap."]}, "run_times": {"this_property": ["HSE06 single point (40 atoms, 16 k-points, spin-polarised): 74 s on 16 vCPUs (AMD EPYC).", "r²SCAN single point with independent-particle optics, 2 runs (40 atoms, 96 k-points, spin-polarised): 90 s (1 k-point for the optics, 109 empty bands) and 1.9 h (164 empty bands) on 16 vCPUs (AMD EPYC).", "Together these used 31 vCPU-hours."]}}